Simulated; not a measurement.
{"formula": "CuHg2AlS4", "space_group": "I-4", "property": "point defect", "of": {"defect": "Al on Cu's site"}, "method": {"name": "r²SCAN supercell at one k-point, searched from several starting structures in PBEsol, corrected for its size, and set against HSE06's band edges", "program": "VASP 6.6.1, with our DFT code for the band edges and the permittivity, and pydefect 0.10.1 for the correction"}, "notes": ["Only the nearest neighbours are listed, so longer bonds may be left out.", "The remaining notes are on the crystal's structure and ground state.", "r²SCAN puts Cu's and Ag's filled d levels too high, so such a compound's gap is typically 0.6 to 1.1 eV too narrow, and can close."], "caution": "Some of these results are doubtful; see the notes after them.", "structure": {"cell": {"a": 5.648, "c": 10.938}, "sites": [["Cu", "2a", 0, 0, 0], ["Hg", "2b", 0, 0, 0.5], ["Hg", "2c", 0, 0.5, 0.25], ["Al", "2d", 0, 0.5, 0.75], ["S", "8g", 0.2057, 0.2531, 0.8745]], "relaxed_in": "r²SCAN", "starting_structure": "a calculated one from the Alexandria database"}, "values": {"host_band_gap_eV": 1.33, "stable_charges": [2, 1, 0], "further_charges_may_be_stable": true, "transition_levels": [{"charges": "+2/+1", "above_valence_band_eV": 1.3, "below_conduction_band_eV": 0.03, "kind": "shallow donor"}, {"charges": "+1/0", "above_valence_band_eV": 1.33, "below_conduction_band_eV": 0.01, "kind": "shallow donor"}], "formation_energy_with_fermi_level_at_valence_band_top_eV": {"+2": -1.23, "+1": 0.07, "0": 1.4}, "formation_energy_with_fermi_level_in_mid_gap_eV": 0.1, "growth_for_these_energies": {"favours_the_defect": "most", "chemical_potentials_from_elements_at_0_K_eV": {"Al": -2.5, "Cu": -0.42}, "in_equilibrium_with": ["the phases into which the crystal would decompose, in its place", "elemental Hg", "solid HgS from the Materials Project", "solid CuAlS₂ from the Materials Project", "solid HgAl₂S₄ from the Materials Project"]}, "opposite_growth": {"chemical_potentials_from_elements_at_0_K_eV": {"Al": -2.79, "Cu": -0.14}, "in_equilibrium_with": ["the phases into which the crystal would decompose, in its place", "solid CuAlS₂ from the Materials Project", "solid Cu₃AlS₄ from our own calculations"], "adds_to_formation_energy_eV": 0.58}}, "ground_state": {"method": "r²SCAN", "program": "our DFT code", "energy_above_hull_meV_per_atom": 16, "magnetic_order": "none"}, "notes_on_the_results": {"notes": ["Charges from +2 to 0 were calculated, in a supercell of 48 atoms whose images lie 10.5 Å apart. There, at one mean-value k-point, away from Γ, VASP relaxed seven defect structures with PBEsol, and then, with r²SCAN, the best at each charge that the defect held. A relaxation stops, often at its first step in the second functional, once it is predicted to gain under 4 meV more in the first or 8 meV in the second, and that gain is counted. One that runs out of steps may have up to 50 meV left. The size correction (after Kumagai and Oba) uses a static permittivity of 14.1 to 19.0 by axis, from our DFT code's perturbation theory with r²SCAN. That functional gives this crystal a direct gap of only 0.50 eV, so the permittivity is a rough one, from a coarse k-mesh that avoids the points of high symmetry.", "Aligned by the mean electrostatic potential, HSE06's valence-band top lies 0.64 eV below r²SCAN's, and its conduction-band bottom 0.18 eV above r²SCAN's, whose gap is 0.51 eV with the supercell's settings. These values leave out spin–orbit coupling, which narrows the ground state's gap by 0.03 eV. Unless it is said below, a deep level stays put while those edges move, so its depth changes by that edge's shift.", "The level (+2/+1) is shallow: no deeper state of its electron was found by a search that began in PBEsol, and a hydrogen-like model with a calculated band mass of 0.14 free-electron masses binds it by roughly 0.031 eV. The level (+1/0) is shallow: no deeper state of its electron was found by a search that began in PBEsol, and a hydrogen-like model with a calculated band mass of 0.14 free-electron masses binds it by under 0.01 eV.", "At a charge of +2, it has 4 S at 2.26 Å, where Cu had 4 S at 2.30 Å.", "These energies put the crystal 16 meV per atom above its competing phases of other formulas, which is within the functional's error, so it is taken as level with them, which narrows the chemical potentials' range or fixes them.", "No run was made at a negative charge, since the search stops where PBEsol shows no level of the defect's own for more electrons, so such a state isn't ruled out.", "With the Fermi level less than 0.61 eV above the valence-band top its energy is below zero, so it would form until it had pushed the Fermi level back."], "on_the_method": {"known_error": "This sort of defect wasn't checked systematically, but donors' levels deeper than 0.1 eV were 0.4 eV from measured ones on average, and anion vacancies' 0.6 eV; formation energies were 0.5 eV off for Schottky and Frenkel pairs, nearly all in halides, and a like calculation of neutral oxygen vacancies was 0.8 eV off."}}, "run_times": {"this_property": ["Our DFT code, r²SCAN single point (8 atoms, 4×4×4 k-mesh): 11 s on 4 vCPUs (Intel Xeon Platinum 8259CL).", "Our DFT code, HSE06 single point with band energies (8 atoms, 5×5×5 k-mesh, bands at 1 k-point): 36 s on 16 vCPUs (AMD EPYC).", "Our DFT code, r²SCAN single point with band energies (8 atoms, 5×5×5 k-mesh, bands at 4 k-points): 7 s on 4 vCPUs (Intel Xeon).", "Our DFT code, r²SCAN DFPT permittivity and Born charges with their ground state (8 atoms, 4×4×4 k-mesh): 10 min on 4 vCPUs (Intel Xeon Platinum 8259CL).", "Our DFT code, r²SCAN DFPT Γ-point phonons with their ground state (8 atoms, 4×4×4 k-mesh): 30 min on 4 vCPUs (Intel Xeon Platinum 8259CL).", "pydefect, finite-size charge corrections, 5 runs: 2 to 4 s each on 4 vCPUs (Intel Xeon), summing to 16 s.", "Its runs, timed or not, include those on the perfect crystal, and any on an element, but not those behind its hull of competing phases."]}}